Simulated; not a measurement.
{"formula": "CaRuRhC2", "space_group": "I-4m2", "property": "relaxed structure and formation energy", "method": {"name": "r²SCAN", "program": "dft", "known_error": "On alloys and other crystals with few anions or none in our tests, it missed measured formation enthalpies by 0.05 eV per atom and volumes by 1.5% on average. Its competing phases and elements may have used any of our builds. Put on one zero, their energies agreed within 0.13 meV per atom in nine of ten, but about one magnetic run in fifty ended in another state."}, "notes": ["The hull is built from a list of measured and predicted phases of these elements, in the same method. Most of those were relaxed by a learned potential and then loosely by DFT, which in a few left the potential's cell as it was.", "In our tests the cohesive energies of 22 transition metals missed by 0.4 eV per atom on average, and a compound carries its elements' errors in proportion.", "The states at the Fermi level are averaged over about 0.1 eV.", "Our list of phases has no other structure of this formula, so none was compared."], "structure": {"cell": {"a": 3.721, "c": 10.141}, "sites": [["Ca", "2a", 0, 0, 0], ["Ru", "2c", 0, 0.5, 0.25], ["Rh", "2d", 0, 0.5, 0.75], ["C", "4e", 0, 0, 0.3392]], "relaxed_in": "r²SCAN", "before_relaxation": {"source": "a guess, made by putting other elements into a known structure and scaling its cell", "space_group": "I-4m2", "cell": {"a": 3.765, "c": 9.047}, "sites": [["Ca", "2a", 0, 0, 0], ["Ru", "2c", 0, 0.5, 0.25], ["Rh", "2d", 0, 0.5, 0.75], ["C", "4e", 0, 0, 0.3681]]}}, "values": {"formation_energy_eV_per_atom": 0.067, "energy_above_hull_meV_per_atom": 276, "cohesive_energy_eV_per_atom": 5.74, "band_gap_eV": 0.0, "states_at_fermi_level_per_eV_per_atom": 0.34, "unenhanced_sommerfeld_coefficient_mJ_per_K2_per_mol_of_atoms": 0.8, "density_g_per_cm3": 6.34, "volume_Å3_per_atom": 14.04, "magnetic_order": "none", "dimensions_of_bonding": 3, "is_polar": false, "nearest_neighbours_Å": {"Rh–C": 2.07, "Ru–C": 2.07, "Ca–C": 3.1}, "neighbours": {"Ca": "8 C at 3.10 Å, 4 Ru at 3.14 Å and 4 Rh at 3.14 Å [2 more C at 3.44 Å]", "Ru": "4 C at 2.07 Å, 4 Rh at 2.63 Å and 4 Ca at 3.14 Å", "Rh": "4 C at 2.07 Å, 4 Ru at 2.63 Å and 4 Ca at 3.14 Å", "C": "2 Ru at 2.07 Å, 2 Rh at 2.07 Å and 4 Ca at 3.10 Å"}, "shortest_distances_of_other_pairs_Å": {"Ca–Ca": 3.72, "Ru–Ru": 3.72, "Rh–Rh": 3.72}, "lowest_mixture_of_other_formulas": [{"formula": "Ca2RhC2", "space_group": "P-3m1", "share_of_atoms": 0.333, "formation_energy_eV_per_atom": -0.359, "structure_is_by_analogy": true}, {"formula": "C", "share_of_atoms": 0.267}, {"formula": "CaRh2", "space_group": "P6_3/mmc", "share_of_atoms": 0.2, "formation_energy_eV_per_atom": -0.448, "structure_is_by_analogy": true}, {"formula": "Ru", "share_of_atoms": 0.2}], "energy_above_that_mixture_meV_per_atom": 276}, "notes_on_the_results": {"notes": ["DFT reaches this structure both by itself and after a learned potential has taken the relaxation's first steps. No distortion of lower symmetry was looked for, except any that an order of spins or orbitals brings, so the crystal may be unstable against one.", "Through its 8 C, Ca shares faces with 4 Ca, edges with 4 Ca, 4 Ru and 4 Rh, and corners with 8 Ru and 8 Rh. Through its 4 C, Ru shares edges with 4 Ca and 4 Rh, and corners with 8 Ca and 4 Ru (Ru–C–Ru 128°). Through its 4 C, Rh shares edges with 4 Ca and 4 Ru, and corners with 8 Ca and 4 Rh (Rh–C–Rh 128°).", "The formation energy is relative to fcc Ca, hcp Ru, fcc Rh and graphite.", "No lower state came from starting with parallel or opposed spins."]}, "run_times": {"relaxation_and_ground_state": ["The learned potential PET-MAD, first guess at the structure, which DFT may not use (5 atoms): 10 s on 4 vCPUs (AMD EPYC).", "r²SCAN single point, 10 runs: from 4 s (5 atoms, 147 k-points, spin-polarised) to 27 s (10 atoms, 256 k-points, spin-polarised, light settings) on 4 vCPUs (AMD EPYC), summing to 1.7 min.", "r²SCAN single point (10 atoms, 288 k-points, spin-polarised, light settings): 16 s on 16 vCPUs (AMD EPYC).", "r²SCAN relaxation, 3 runs (5 atoms): from 5 s (200 k-points, 6 steps) to 7 s (512 k-points, 6 steps) on 4 vCPUs (AMD EPYC), summing to 18 s.", "r²SCAN single point with band energies (5 atoms, 800 k-points, bands at 284 k-points): 19 s on 4 vCPUs (AMD EPYC).", "Together these used 14 vCPU-minutes."]}}